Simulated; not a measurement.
{"formula": "Mg14ZnFeO16", "space_group": "P4/mmm", "property": "lattice thermal conductivity", "of": {"temperature_K": 300}, "method": {"name": "the phonons' Boltzmann equation with three-phonon, four-phonon and isotope scattering but none by spins, and wave-like tunnelling between branches, on forces from r²SCAN+U", "program": "The DFT code, phono3py 4.13 and FourPhonon 1.3, with our own scripts for the force constants", "known_error": "Our test against measurement left out runs that failed such a check."}, "notes": ["Mg and Zn are ordered here on sites with like surroundings, over which a real sample may mix them at random. The conductivity is the ordered model's. Scattering by disorder is left out, so the disordered alloy's may be several times lower, above all where it mixes unlike masses.", "The forces are those of the antiferromagnetic state that was calculated, at 0 K. Heat that the spins carry is left out, and so is their scattering of phonons. That scattering would lower the lattice's part, above all where the spins are disordered. In our test at 300 K, MnF₂, MnO and MnTe, and NiO and Fe₂O₃ with a U, came out at 0.7 to 1.4 times their measured conductivities, but Cr₂O₃ at 3.4 times.", "This cell is nearly made up of copies of a smaller one, whose branches it folds together, so tunnelling's share isn't settled. In our test, on structures that a learned potential relaxed and with its forces, practically pure MgO, Si and AlN in cells of 16 to 64 atoms got 11 to 25% less conductivity than in their own cells, and up to 22% of it counted as tunnelling, against under 1%.", "An element's sites are numbered in the order in which the structure lists them.", "Wavevectors q are in the reciprocal axes of the conventional cell.", "The remaining notes are on the crystal's structure and ground state.", "In our tests on oxides, the gap in r²SCAN with a U missed measured ones by 0.5 eV on average, and was about as often too wide as too narrow.", "r²SCAN+U can choose the wrong magnetic order, or give one to a crystal that really has none."], "caution": "Some of these results are doubtful; see the notes after them.", "structure": {"cell": {"a": 8.453, "c": 4.204}, "sites": [["Mg", "2e", 0, 0.5, 0.5], ["Mg", "4k", 0.25, 0.25, 0.5], ["Mg", "4l", 0.2496, 0, 0], ["Mg", "4n", 0.2472, 0.5, 0], ["Zn", "1b", 0, 0, 0.5], ["Fe", "1d", 0.5, 0.5, 0.5], ["O", "1a", 0, 0, 0], ["O", "1c", 0.5, 0.5, 0], ["O", "2f", 0, 0.5, 0], ["O", "4j", 0.2502, 0.2502, 0], ["O", "4m", 0.2523, 0, 0.5], ["O", "4o", 0.244, 0.5, 0.5]], "relaxed_in": "r²SCAN+U (U = 2.5 eV on Fe)", "starting_structure": "a calculated one from the Materials Project"}, "values": {"conductivity_W_per_m_K": null}, "ground_state": {"method": "r²SCAN+U", "program": "dft", "energy_above_hull_meV_per_atom": 10, "magnetic_order": "antiferromagnetic"}, "notes_on_the_results": {"notes": ["Those differ slightly, which adds to the error of any difference between the runs, and can by itself fail a check.", "The conductivity isn't settled, since the fitted force constants miss the cubic forces by 25.9%, where the limit is 25%. That is a failure of the fit, which in a magnet or a metal can come of the electrons changing their state as the atoms move.", "The solution itself came to 18.1 W/(m K), as a mean over directions. That and the figures below may be far off, and count as no values. The force constants were fitted to the forces in 22 randomly displaced supercells, with Born charges found by perturbation theory with PBEsol+U, on the crystal as relaxed in that, with a U of 3.5 eV on Fe.", "By direction, the solution came to 17.7 W/(m K) in the plane of a and b, and 18.9 along c.", "The heat capacity is 3.33 MJ/(m³ K). In displacements as large as classical thermal motion's, the cubic forces are 14% of the harmonic ones. The strongest bonds set that figure, which says little of a loosely held atom. Over all the modes, most of which carry little heat, the phonons' widths are on average 1.3% of their frequencies. Four-phonon collisions make 4% of the scattering of those that carry the heat.", "Half of the heat is carried by phonons below 70 cm⁻¹, and nine tenths below 327, in a spectrum that reaches 682. Half is carried by free paths of over 140 nm, in modes that hold 0.19% of the heat capacity. Half is carried by phonons that are faster than 5.7 km/s, and half by those that live longer than 26 ps. These medians follow whichever modes still carry the heat, so more scattering can raise them.", "By frequency, in steps of 50 cm⁻¹ from zero, the shares of the heat are 23, 35, 18, 2, 5, 5, 4, 3 and 2%, with 3% above 450. By branch, counted from the lowest at each wavevector, the first 6 carry 21, 44, 9, 2, 1 and 0%, and the other 90 together 23%.", "These are the 8 modes with the largest shares of the heat on this mesh of 225 wavevectors, each with its number of equivalent wavevectors, its frequency, speed and lifetime, and their joint share: branch 2 at q = (1/5, 0, 0), ×4, 47 cm⁻¹, 5.8 km/s, 150 ps, 13.3%; branch 1 at q = (1/5, 0, 0), ×4, 46 cm⁻¹, 5.8 km/s, 120 ps, 9.8%; branch 2 at q = (1/5, 0, 1/9), ×8, 70 cm⁻¹, 5.8 km/s, 56 ps, 8.8%; branch 1 at q = (0, 0, 1/9), ×2, 52 cm⁻¹, 5.8 km/s, 120 ps, 5.8%; branch 2 at q = (0, 0, 1/9), ×2, 52 cm⁻¹, 5.8 km/s, 120 ps, 5.8%; branch 2 at q = (1/5, 1/5, 0), ×4, 65 cm⁻¹, 5.8 km/s, 60 ps, 4.6%; branch 2 at q = (2/5, 1/5, 0), ×8, 101 cm⁻¹, 5.3 km/s, 21 ps, 2.1%; branch 2 at q = (2/5, 0, 1/9), ×8, 104 cm⁻¹, 5.2 km/s, 21 ps, 2.0%. The modes nearest Γ also stand for the longer waves that the mesh misses, so their shares, and those of the lowest frequencies, depend on the mesh.", "It would be 5% higher without four-phonon scattering, 4% higher with one isotope of each element, and the same by relaxation times, which treat every collision as resisting the flow. Tunnelling between modes gives 8% of it, or 1.5 W/(m K), which is left out of the shares of the heat above. Our own correction for the longest sound waves, which phono3py's mesh samples poorly, gives 20% of the conductivity. In grains of 100 nm, whose walls scatter every phonon, it is 8.92 W/(m K), or 49% as much. That includes 1.5 W/(m K) of tunnelling, which was calculated again with the walls' scattering added to the modes' widths. Of the heat in those grains, tunnelling aside, half is carried below 161 cm⁻¹ and nine tenths below 418, and the lowest three branches carry 45%. With tunnelling, the conductivity within such a grain is 8.44 W/(m K) along a, 8.44 along b and 9.87 along c. Tunnelling isn't calculated again for the mean values without four-phonon scattering and with one isotope of each element, but is held at 1.5 W/(m K).", "By the fitted force constants, the lowest optical mode at Γ is 154 cm⁻¹, moving the atoms mostly along c, with 53% of its kinetic energy on Zn and 30% on Fe; and the lowest mode of the waves that double the cell, at X, is 107 cm⁻¹, moving the atoms mostly perpendicular to c, with 40% of its kinetic energy on Mg (17% on Mg3 and 13% on Mg2), 32% on Zn and 27% on O (11% on O5). A mode can be low because its atoms are heavy, so these shares needn't show which atom is held most loosely.", "A separate calculation of its harmonic spectrum, by frozen waves, found no imaginary mode at its own wavevectors.", "The remaining notes are on the crystal's structure and ground state.", "The lowest calculated mixture of competing phases rests on the fitted energy of Fe, with which that metal's compounds are usually off by 0.1 eV for each of its atoms, and seldom by over 0.3. Alloys and other metal-rich compounds of Fe are left out in r²SCAN+U, and one of them might lower the mixture."]}, "run_times": {"this_property": ["Drawing of randomly displaced supercells: 7 s on 4 vCPUs (AMD EPYC).", "r²SCAN+U single point, with its SCF unconverged, 10 runs (spin-polarised): from 14 min (256 atoms, 1 k-point) to 92 min (256 atoms, 2 k-points) on 16 vCPUs (Intel Xeon), summing to 7.4 h.", "r²SCAN+U single point, 9 runs (spin-polarised): from 43 min (192 atoms, 2 k-points) to 4.4 h (320 atoms, 2 k-points) on 32 vCPUs (Intel Xeon), summing to 12 h.", "r²SCAN+U single point (256 atoms, 1 k-point, spin-polarised): 84 min on 16 vCPUs (Intel Xeon).", "r²SCAN+U single point, 15 runs (spin-polarised): from 4.2 min (192 atoms, 2 k-points) to 30 min (320 atoms, 4 k-points) on 16 vCPUs (Intel Xeon), summing to 2.9 h.", "r²SCAN+U single point (320 atoms, 4 k-points, spin-polarised): 28 min on 32 vCPUs (Intel Xeon).", "PBEsol+U single point, 3 runs (64 atoms, spin-polarised): from 13 s (3×3×3 k-mesh) to 51 s (5×5×5 k-mesh) on 16 vCPUs (Intel Xeon), summing to 1.7 min.", "PBEsol+U search for the lowest filling of the orbitals (64 atoms, 4 k-points, spin-polarised, light settings): 63 s on 16 vCPUs (Intel Xeon).", "PBEsol+U relaxation (64 atoms, 3×3×3 k-mesh, spin-polarised, 5 steps): 30 s on 16 vCPUs (Intel Xeon).", "PBEsol+U single point with band energies, 2 runs (64 atoms, 5×5×5 k-mesh, spin-polarised): 54 s (bands at 24 k-points) and 1.7 min (bands at 52 k-points) on 16 vCPUs (Intel Xeon).", "PBEsol+U DFPT permittivity and Born charges with their ground state (64 atoms, 36 k-points, further k-points of its own for the field's response, spin-polarised): 9.7 min on 16 vCPUs (Intel Xeon).", "phono3py and FourPhonon, phonon Boltzmann transport with three-phonon scattering and randomly sampled four-phonon processes, after a fit of force constants to given forces (32 atoms, 225 three-phonon q-points): 8.2 min on 16 vCPUs (AMD EPYC).", "Together these used 605 vCPU-hours."]}}